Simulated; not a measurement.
{"formula": "RbBaGaF6", "space_group": "P-31c", "property": "band gap", "method": {"name": "HSE06, without phonons or spin–orbit coupling, but for the values that name the coupling", "program": "dft"}, "notes": ["HSE06's band edges were sought on its k-mesh, at points where the ground state's bands lie at or near their edges, and where its own levels pointed to a narrower gap. So a place that symmetry doesn't fix is usually taken from those bands, and is only rough.", "Coordinates of k are in the reciprocal axes of the conventional cell."], "values": {"band_gap_eV": 8.1, "gap_type": "indirect, but nearly direct", "valence_top_at": "near k = (0.67, −0.33, 0.33)", "conduction_bottom_at": "Γ", "least_direct_gap_eV": 8.11, "least_direct_gap_at": "Γ", "band_gap_with_spin_orbit_eV": 8.1}, "structure": {"cell": {"a": 6.44, "c": 8.575}, "sites": [["Rb", "2b", 0, 0, 0], ["Ba", "2c", "1/3", "2/3", 0.25], ["Ga", "2d", "2/3", "1/3", 0.25], ["F", "12i", 0.0846, 0.4231, 0.6282]], "relaxed_in": "r²SCAN", "starting_structure": "a calculated one from the Alexandria database"}, "ground_state": {"method": "r²SCAN", "program": "dft", "energy_above_hull_meV_per_atom": 69, "band_gap_eV": 6.72, "magnetic_order": "none"}, "notes_on_the_results": {"notes": ["Spin–orbit coupling doesn't change the gap in r²SCAN on this structure, and so is taken not to change HSE06's."], "on_the_method": {"known_error": "In our tests on 19 halides to which it gave over 6 eV, HSE06 was 2 eV narrower than the measured gap on average."}}, "run_times": {"this_property": ["HSE06 single point with band energies (18 atoms, 3×3×3 k-mesh, bands at 4 k-points): 28 s on 16 vCPUs (Intel Xeon).", "r²SCAN+SOC single point with band energies (18 atoms, 48 k-points, with a search for the band edges over many further k-points): 18 s on 16 vCPUs (Intel Xeon).", "Together these used 12 vCPU-minutes.", "Of these, the runs added for a study of the band edges with spin–orbit coupling (methods run: r²SCAN+SOC) used 4.8 vCPU-minutes.", "A calculation may also rest on runs that weren't added for it."]}}